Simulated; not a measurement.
{"formula": "Na3AlF6", "space_group": "P2_1/c", "property": "effective masses", "method": {"name": "r²SCAN without spin–orbit coupling or phonons, as the bare bands' conductivity masses, averaged over each edge's carriers at 300 K", "program": "The DFT code and BoltzTraP2 26.3.1", "known_error": "We have no test on bands as narrow as its holes', whose masses depend strongly on the functional, and whose real carriers often hop as small polarons, while in our tests the electrons' masses of 12 semiconductors were 8% off HSE06's."}, "notes": ["A carrier's mass is the harmonic mean over directions.", "The distance to the next band is the least at one k-point, among the states within 0.1 eV of the edge.", "A density-of-states mass gives the effective density of states at 300 K, and can lie under the conductivity mass where a band isn't parabolic.", "Values are capped at 50 mₑ. A heavier mass is only rough, and the interpolation's noise can make it far too light.", "Coordinates of k are in the reciprocal axes of the conventional cell.", "The remaining notes are on the crystal's structure and ground state.", "The gap of a halide in r²SCAN is typically 25 to 35% too narrow, by our tests."], "caution": "The crystal's structure or ground state is in some doubt; see the notes after the results.", "structure": {"cell": {"a": 5.354, "b": 5.586, "c": 9.36, "beta": 124.57}, "sites": [["Na", "2a", 0, 0, 0], ["Na", "4e", 0.2287, 0.0583, 0.7465], ["Al", "2d", 0.5, 0, 0.5], ["F", "4e", 0.1767, 0.1748, 0.4513], ["F", "4e", 0.2687, 0.7307, 0.4333], ["F", "4e", 0.3896, 0.0479, 0.2799]], "relaxed_in": "r²SCAN", "starting_structure": "a measured one from the Crystallography Open Database"}, "values": {"electron_mass_mₑ": 0.57, "electron_masses_by_direction_mₑ": {"at 20° from the normal to the ab plane": 0.58, "across that direction": 0.57}, "electron_density_of_states_mass_mₑ": 0.57, "effective_density_of_conduction_states_at_300_K_per_cm3": 1.1e+19, "conduction_bottom_at": "Γ", "distance_to_the_next_conduction_band_eV": 2.51, "hole_mass_mₑ": 45, "hole_masses_by_direction_mₑ": {"at 3° from the normal to the ab plane": 20, "along b": "over 50", "at 3° from a": "over 50"}, "hole_density_of_states_mass_mₑ": 32, "effective_density_of_valence_states_at_300_K_per_cm3": 4.6e+21, "valence_top_at": "zone-boundary point k = (0.5, 0, 0)", "distance_to_the_next_valence_band_eV": 0.0}, "ground_state": {"method": "r²SCAN", "program": "dft", "energy_above_hull_meV_per_atom": 0, "magnetic_order": "none"}, "notes_on_the_results": {"notes": ["Holes, whose edge lies at the zone-boundary point k = (0.5, 0, 0): 19.6 mₑ at 3° from the normal to the ab plane, 110 along b and 140 at 3° from a, with a harmonic mean of 44.5. Their density-of-states mass, with all bands and valleys, is 32.4 mₑ. At the edge's own wavevector, the next band lies 0.02 eV lower. Among the states within 0.1 eV of the edge, that vertical distance falls to zero.", "The remaining notes are on the crystal's structure and ground state.", "Only estimates put some other structures of this formula higher, so one may still be lower. They rest partly on a stored DFT result in the DFT code's r²SCAN, and partly on structures that a learned potential relaxed, and DFT didn't."]}, "run_times": {"this_property": ["r²SCAN single point with band energies, 5 runs (20 atoms, 36 k-points): from 6 s (bands at 74 k-points) to 13 s (bands at 320 k-points) on 16 vCPUs (AMD EPYC), summing to 51 s.", "r²SCAN single point with band energies (20 atoms, 36 k-points, bands at 1 k-point): 5 s on 4 vCPUs (AMD EPYC).", "BoltzTraP2, band interpolation and Boltzmann transport (20 atoms, 13 bands, 371 irreducible k-points): 10 s on 4 vCPUs (AMD EPYC).", "Together these used 15 vCPU-minutes."]}}